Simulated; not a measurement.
{"formula": "Ba2DySbO6", "space_group": "Fm-3m", "property": "point defect", "of": {"defect": "K on Ba's site"}, "method": {"name": "DD-RSH-CAM supercell at one k-point, with the atoms held where r²SCAN left them after a search in PBEsol, and corrected for its size", "program": "VASP 6.6.1, with our DFT code for the band gap and the permittivities, and pydefect 0.10.1 for the correction", "known_error": "Four deep acceptors' levels were 0.4 to 1.2 eV deeper than measured."}, "notes": ["Charges from +1 to −1 were calculated, in a supercell of 60 atoms whose images lie 10.3 Å apart. There, at one mean-value k-point, away from Γ, VASP relaxed nine defect structures with PBEsol, and then, with r²SCAN, the best at each charge that the defect held. A relaxation stops, often at its first step in the second functional, once it is predicted to gain under 4 meV more in the first or 8 meV in the second, and that gain is counted. One that runs out of steps may have up to 50 meV left. The size correction (after Kumagai and Oba) uses a static permittivity of 22.", "This K has no valence electron left to give once the defect's charge is −1, so at +1 the further holes are on the host's atoms. Only the nearest neighbours are listed, so longer bonds may be left out.", "The remaining notes are on the crystal's structure and ground state.", "Dy is calculated as trivalent, with its 4f electrons held in the core, so their moment and levels are left out. Its PAW file is pslibrary's, regenerated with an added f projector that was set by agreement with VASP.", "The gap in r²SCAN is usually too narrow, but the 4f levels that are left out, above all Pr's and Tb's, can really lie inside a wide gap, and make the real one narrower still.", "The ground state's values with spin–orbit coupling are our DFT code's without it, plus the changes that VASP finds in r²SCAN, since our DFT code can't add it with our PAW files that hold 4f electrons in the core."], "caution": "Some of these results are doubtful; see the notes after them.", "values": {"host_band_gap_eV": 7.07, "stable_charges": [1, 0, -1], "further_charges_may_be_stable": true, "transition_levels": [{"charges": "+1/0", "above_valence_band_eV": 1.16, "below_conduction_band_eV": 5.91}, {"charges": "0/-1", "above_valence_band_eV": 1.21, "below_conduction_band_eV": 5.86}]}, "structure": {"cell": {"a": 8.434}, "sites": [["Ba", "8c", 0.25, 0.25, 0.25], ["Dy", "4a", 0, 0, 0], ["Sb", "4b", 0.5, 0.5, 0.5], ["O", "24e", 0.2639, 0, 0]], "relaxed_in": "r²SCAN", "starting_structure": "a measured one from the Crystallography Open Database"}, "ground_state": {"method": "r²SCAN", "program": "our DFT code", "energy_above_hull_meV_per_atom": 0, "magnetic_order_without_4f_moments": "none"}, "notes_on_the_results": {"notes": ["VASP then ran DD-RSH-CAM on three of the defect's structures and on the perfect cell, with the atoms held. Those are the states that were stable in r²SCAN or might become so, and the hybrid hasn't tested any other charge. The valence-band top is the perfect cell's highest level, moved by r²SCAN's step from its k-point to the true top, and the gap of 7.1 eV is DD-RSH-CAM's by our DFT code. These values leave out spin–orbit coupling, which hardly changes the ground state's gap. The 4f electrons of Dy are held in the core, so any band edge, level or trapping that they would bring is left out. DD-RSH-CAM's share of exact exchange falls from 100% at short range to 25% at long range, which is the inverse of the crystal's electronic permittivity, and is half way between at 0.3 Å.", "As the Fermi level rises through the gap, the defect's charge goes from +1 to 0, then −1. (+1/0) lies 1.16 eV above the valence-band top and 5.91 eV below the conduction-band bottom. (0/−1) lies 1.21 eV above the valence-band top and 5.86 eV below the conduction-band bottom.", "Counting from the valence-band top, the study from r²SCAN's energies, in HSE06's gap of 5.6 eV, has (0/−1) at 0.59 eV. That puts (0/−1) 5.05 eV below HSE06's conduction-band bottom. That study's energy at a charge of 0 isn't plain r²SCAN's, whose self-interaction tends to spread a carrier. The trapped hole's energy is taken from its orbital, as calculated in the same structure without that carrier.", "At a charge of −1, it has 12 O at 3.03 to 3.06 Å, 4 Dy at 3.61 Å and 4 Sb at 3.66 Å, where Ba had 12 O at 2.98 Å, 4 Dy at 3.65 Å and 4 Sb at 3.65 Å. At a charge of 0, with one unpaired electron and 85% of the atoms' spin on two O, it has 12 O at 2.94 to 3.13 Å and 1 Dy at 3.56 Å, where Ba had 12 O at 2.98 Å and 1 Dy at 3.65 Å. At a charge of +1, it has 12 O at 2.71 to 3.25 Å, where Ba had 12 O at 2.98 Å, and 2 O atoms have moved 0.7 Å towards the defect's site, and two O have formed a bond of 1.55 Å.", "At a charge of 0, DD-RSH-CAM leaves a force of 1.2 eV/Å, net of any in the perfect cell, on an atom, so that state might gain up to some tenths of an eV by relaxing. With self-interaction taken out, the study in r²SCAN traps a hole 0.59 eV from the valence-band top, at a charge of 0. Methods can differ by half an eV or more on such a carrier, even on one structure.", "No starting structure put a second hole into the first one's distortion, so a state with two may lie lower than any here, which would deepen its level or add one.", "The charge 0 is stable by only 0.03 eV, which is within this method's error, so it may not be stable at all. In the study in r²SCAN, the last hole at a charge of +1 is bound hardly more deeply, if at all, than one that traps itself in the perfect crystal, which gains 0.37 eV with its self-interaction avoided. So it may belong or pass to the host, and that charge may not be stable. In our tests on nine oxides of Zn, Cd or main-group metals, DD-RSH-CAM's gap was always wider than the measured one, by 0.7 eV on average. So this gap may be too wide, and levels may lie nearer one edge or both than is given."]}, "run_times": {"this_property": ["Our DFT code, r²SCAN DFPT permittivity and Born charges with their ground state (10 atoms, 4×4×4 k-mesh, 4×4×4 k-mesh for the field's response in a reduced basis, 8×8×8 k-mesh for the sum of the electric susceptibility): 97 s on 4 vCPUs (AMD EPYC).", "Our DFT code, RPA@r²SCAN dielectric matrix at one q-point with its ground state (10 atoms, 4 k-points, 1,346 empty bands, 150 eV screening cutoff): 17 s on 16 vCPUs (Intel Xeon).", "Our DFT code, DD-RSH-CAM single point (10 atoms, 4×4×4 k-mesh): 25 s on 16 vCPUs (Intel Xeon).", "Our DFT code, DD-RSH-CAM's screened stand-in single point with band energies (10 atoms, 4×4×4 k-mesh, bands at 1 k-point): 33 s on 16 vCPUs (Intel Xeon).", "Our DFT code, r²SCAN single point (10 atoms, 4×4×4 k-mesh): 7 s on 4 vCPUs (Intel Xeon Platinum 8488C).", "Our DFT code, HSE06 single point with band energies (10 atoms, 4×4×4 k-mesh, bands at 1 k-point): 17 s on 16 vCPUs (Intel Xeon).", "Our DFT code, r²SCAN single point with band energies (10 atoms, 5×5×5 k-mesh, bands at 4 k-points): 6 s on 4 vCPUs (Intel Xeon).", "Our DFT code, r²SCAN DFPT Γ-point phonons, permittivity and Born charges with their ground state (10 atoms, 4×4×4 k-mesh, 4×4×4 k-mesh for the field's response in a reduced basis, 8×8×8 k-mesh for the sum of the electric susceptibility): 5.1 min on 4 vCPUs (Intel Xeon 6975P-C).", "pydefect, finite-size charge corrections, 17 runs: 2 to 3 s each on 4 vCPUs (AMD EPYC), summing to 38 s.", "Its runs, timed or not, include those on the perfect crystal, and the semilocal search for the defect's structures."]}}